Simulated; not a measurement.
{"step": "Ni(dmap)2* → Ni(CH3N(CH3)CH2C(CH3)O)(dmap)* + H*", "covered_by": "Ni*, 12 in the cell, or 7.8 a nm²", "abbreviations": {"dmap": "1-dimethylamino-2-propoxide, C5H12NO"}, "face": "NiSi(111)", "about": "Part of a network of reactions for the thermal atomic layer deposition of NiSi on itself. The slab was cut from the crystal at rev-vdW-DF2's lattice (a = 5.156, b = 3.364, c = 5.600 Å), and is 8.2 Å thick, with its lowest 57% of atoms held and Ni and Si outermost. In rev-vdW-DF2 it had the lowest surface energy, by only 1 to 3%, of 39 endings of 9 low-index faces that aren't polar, each in its smallest cell, at chemical potentials midway between those of the film's equilibria with its two neighbouring solids. In rev-vdW-DF2's tests of this slab with Cl, CO and an adatom, a finer k-mesh than the energies' moved an energy of adsorption by up to 0.01 eV (0.8%), a wider cell (where the site was the same) by 0.009 eV (0.7%), and more held layers by 0.03 eV (2.3%), where the percentages are of those energies' mean size.", "method": "Plane-wave PAW DFT in our DFT code. rev-vdW-DF2 made the structures and vibrations, from starts that learned potentials proposed, and r²SCAN+rVV10, optB88-vdW and RPBE are single points on those structures. optB88-vdW is close kin to rev-vdW-DF2, so their agreement shows little. RPBE has no dispersion, so it binds large fragments too weakly, to the slab and to each other. A star marks what is adsorbed. Energies are electronic, with no zero-point energy unless they say so. PET-MAD ran with D3 dispersion. The slab is Ni56Si64, with its lowest 68 atoms held, in a cell of 1.54 nm² by 27.5 Å, with a dipole correction. Its k-mesh is 2×2 shifted for structures and 3×3 shifted for energies, which are extrapolated from a Gaussian smearing of 0.2 eV. Each energy had a search for lower electronic states. rev-vdW-DF2's also tested for a magnet, and the other methods have spin only where it found one. But r²SCAN+rVV10, which favours magnets, was tried with spin on this layer in any case. In a bond or a structure the slab's atoms are marked (s) and the layer's (l), and z is from the slab's highest atom under the layer alone. Atoms count as bonded within 1.22 times the sum of their covalent radii plus 0.1 Å, and hollows of different stacking aren't told apart. Wavenumbers are with the slab held still, so by the reduced mass the stretch of a bond to one of its atoms is too low, by up to about half where that atom is much the lighter. The layer is held still too, so the stretch of a heavy atom's bond to one of its light atoms can be several times too low. The layer serves as the surface. Its atoms stay near their places in the lowest arrangement found in which all touch the slab, and none of the slab's moves by over about 1.8 Å. Each energy is taken against that layer alone. Whatever the equation names is added to the whole layer. Whether such a layer would form, or last at a process's temperature, isn't tested here. Each reactant and product is at its lowest found, in a cell of its own with the whole layer.", "the_layer_alone_in_rev-vdW-DF2": {"copies_by_their_bonds": {"Ni to 4 Ni and 4 Si": 4, "Ni to 1 Ni and 4 Si": 4, "Ni to 2 Ni and 3 Si": 4}, "contacts_of_bonding_length_between_copies": {"Ni–Ni": 12}, "it_rebuilds_the_face": "It moves atoms of the slab by up to about 1.1 Å."}, "search": "The learned potential PET-MAD began 18 scans and 40 guesses with the bonds half made, and refined the lowest. DFT tried 2 of its lowest paths, and a lower one may exist. Moves between sites are taken to be faster than the step.", "known_errors": ["Against 15 barriers of small molecules on Ru, Rh, Ir and NiAl, derived from measurements (three are those of functionals that match molecular beams, one of them RPBE), the mean absolute error was 0.41 eV (46% of the mean size) in rev-vdW-DF2, 0.50 (55%) in r²SCAN+rVV10, 0.35 (39%) in optB88-vdW and 0.16 (18%) in RPBE. On average rev-vdW-DF2 put the 7 from the gas 0.56 eV (77%) too low, the 5 splittings on the surface 0.29 eV (31%) too low and the 3 recombinations 0.28 eV (22%) too high. In rev-vdW-DF2, 29 differences between them of over 0.2 eV (0.87 on average) were 58% off, and 86% had the right sign. So rev-vdW-DF2 missed our pass mark (0.2 eV and 25%, with differences under 50% off and 85% right in sign). RPBE met it. Trends between faces are barely tested. No measured case had a halogen, a precursor or a large ligand, or was on Mo or a silicide.", "In all 26 whole reactions that were checked against tabulated enthalpies (of metal halides, carbonyls and RuO₄), all four methods put the way from the gaseous precursor to the film too far uphill, by a mean 1.6 to 1.9 eV a molecule (47% to 57% of the mean size). Their spread doesn't show this error, and how it's shared among the steps is unknown.", "That check is of clean faces. Among spectators only two values were checked, water's binding among O on Ru and CO's barrier to burning among O on Rh (with 0.44 of a layer, against the measured 0.5), and the mean absolute error was 0.18 eV (20% of the mean size) in rev-vdW-DF2, 0.33 (37%) in r²SCAN+rVV10, 0.18 (21%) in optB88-vdW and 0.27 (30%) in RPBE. These are too few for a pass.", "A lower arrangement may exist. A fragment that is no step's reactant has seldom had such a start.", "Of 161 random states and tops on covered faces, a search twice as long from another seed found one lower by over 0.1 eV for 29 (18%), by 1.12 eV at most, and only a higher one for 25. It found one for 1 of the 2 that had none.", "In 14 random cases with no spin in the narrower cells, VASP's r²SCAN+rVV10 gave the saddles' heights over their two ends within 0.008 eV of this program's on average (1.0% of their mean size), and 0.04 eV at worst."], "outcome": "The top is a saddle that was converged on DFT's forces, with a negative curvature along its mode. DFT relaxations from its two sides gave the structures before and after it. Those could stop at 0.05 eV/Å, so either may be a shelf and no true minimum.", "top_above_the_reactants_eV": {"covered": {"rev-vdW-DF2": 1.22, "r²SCAN+rVV10": 1.16, "optB88-vdW": 1.31, "RPBE": 1.36, "range": "0.20 eV, 16% of their mean size (0.15 eV without RPBE)"}, "clean": {"rev-vdW-DF2": 1.87, "r²SCAN+rVV10": 1.96, "optB88-vdW": 1.97, "RPBE": 2.04}}, "top_above_the_free_molecule_eV": {"covered": {"rev-vdW-DF2": -2.04, "r²SCAN+rVV10": -2.47, "optB88-vdW": -2.16, "RPBE": 0.43, "range": "2.90 eV, 163% of their mean size (0.43 eV without RPBE)", "signs": "differ, but only by RPBE's"}, "clean": {"rev-vdW-DF2": -2.84, "r²SCAN+rVV10": -3.11, "optB88-vdW": -2.9, "RPBE": -0.68}}, "rise_of_the_top_from_the_clean_face_eV": {"rev-vdW-DF2": 0.81, "r²SCAN+rVV10": 0.64, "optB88-vdW": 0.74, "RPBE": 1.11, "range": "0.47 eV, 57% of their mean size (0.17 eV without RPBE)", "signs": "agree"}, "rates": {"about": "By transition-state theory, at kT/h over the highest in free energy of the top and the two sides, with no tunnelling, diffusion or count of equivalent paths. Where two fragments meet, a constant is per site, and is to be multiplied by both coverages. The adsorbate's atoms vibrate harmonically on a rigid slab, with imaginary modes and those under 50 cm⁻¹ raised to that, which understates the entropy of what is loosely bound. They leave out the layer's own vibrations and the entropy of its arrangements. The products apart have no energy here, so no rise to them is counted.", "°C": [200, 300, 400], "forward": {"rev-vdW-DF2_zero_point_change_to_the_top_eV": -0.18, "rev-vdW-DF2_prefactor_over_the_top_at_300_°C_per_s": "5.5e+12", "log10_rate_constant_per_s": {"rev-vdW-DF2": [1.6, 3.6, 5.1], "r²SCAN+rVV10": [2.2, 4.1, 5.4], "optB88-vdW": [0.7, 2.8, 4.4], "RPBE": [0.1, 2.3, 4.0], "range": [2.1, 1.8, 1.4], "range_without_RPBE": [1.5, 1.3, 1.0]}}, "from_the_gas": {"about": "Of an ideal gas that is trapped at every collision, and then either leaves or takes this step, on 15 sites a nm².", "collisions_per_site_and_s_at_10_Pa": [5000.0, 4500.0, 4200.0], "log10_chance_per_collision": {"rev-vdW-DF2": [0.0, 0.0, 0.0], "r²SCAN+rVV10": [0.0, 0.0, 0.0], "optB88-vdW": [0.0, 0.0, 0.0], "RPBE": [-8.9, -8.2, -7.7], "range": [8.9, 8.2, 7.7], "range_without_RPBE": [0.0, 0.0, 0.0]}}}, "in_rev-vdW-DF2": {"apart": {"Ni(dmap)2*": "Ni to 2 Ni and 1 Si; O to 1 Ni; O to 1 Si"}, "along_the_path": {"before": {"eV_against_the_top_on_the_structures_mesh": -0.84, "parting_C25–H26_Å": 1.13, "bonded": "Ni to 2 Ni and 1 Si; O to 1 Ni; O to 1 Si"}, "top": {"eV_against_the_top_on_the_structures_mesh": 0.0, "parting_C25–H26_Å": 1.57, "bonded": "Ni to 2 Ni and 1 Si; O to 1 Ni; C to 1 Ni; H to 1 Ni; O to 1 Si"}, "after": {"eV_against_the_top_on_the_structures_mesh": -0.78, "parting_C25–H26_Å": 2.85, "bonded": "Ni to 2 Ni and 1 Si; O to 1 Ni; C to 1 Ni and 1 Si; H to 2 Ni; O to 1 Si"}}, "at_the_top": {"bonds_to_the_slab_Å": {"Ni1–Ni(l)": [2.42, 2.73], "Ni1–Si(s)": [2.49], "O8–Ni(l)": [1.92], "C25–Ni(l)": [2.17], "H26–Ni(l)": [1.48], "O27–Si(s)": [1.74]}, "own_bonds_Å": {"C2–C6": 1.52, "Ni1–O8": 1.92, "C6–O8": 1.43, "C6–C9": 1.52, "Ni1–N12": 2.26, "C9–N12": 1.48, "N12–C13": 1.47, "N12–C17": 1.47, "C21–C25": 1.52, "Ni1–O27": 1.94, "C25–O27": 1.5, "C25–C28": 1.53, "C28–N31": 1.49, "N31–C32": 1.47, "N31–C36": 1.48}, "bader_charge_e": -0.7, "bader_charges_e": {"Ni1": 0.63, "C2": 0.02, "C6": 0.5, "O8": -1.01, "C9": 0.29, "N12": -0.94, "C13": 0.3, "C17": 0.32, "C21": 0.04, "C25": 0.25, "O27": -1.22, "C28": 0.3, "N31": -0.93, "C32": 0.32, "C36": 0.3}, "work_function_eV": {"the_layer_alone": 4.9, "with_it": 3.49}, "wavenumbers_cm-1": "699i 46 59 76 79 87 101 108 127 134 155 163 174 180 187 204 220 228 230 242 249 263 270 280 296 306 355 361 372 405 412 425 442 447 473 482 520 560 566 590 641 725 820 823 829 876 899 901 907 981 995 1007 1007 1025 1050 1051 1070 1074 1078 1111 1131 1144 1145 1169 1184 1225 1229 1254 1279 1286 1305 1339 1345 1352 1353 1374 1383 1396 1398 1405 1412 1418 1420 1422 1424 1426 1429 1434 1434 1443 1449 1458 1460 1985 2842 2866 2868 2868 2873 2875 2878 2933 2937 2946 2950 2953 2961 2994 2997 2999 3005 3012 3019 3019 3020 3057 3072", "structure_Å": "Ni1 0.00 0.00 1.93; C2 -3.28 -1.96 3.58; H3 -3.50 -2.63 2.74; H4 -3.38 -2.52 4.51; H5 -4.04 -1.16 3.57; C6 -1.89 -1.36 3.45; H7 -1.67 -0.81 4.39; O8 -1.81 -0.40 2.39; C9 -0.82 -2.43 3.24; H10 -0.87 -3.21 4.03; H11 -1.00 -2.90 2.26; N12 0.52 -1.79 3.21; C13 1.50 -2.64 2.52; H14 1.71 -3.56 3.09; H15 2.44 -2.08 2.37; H16 1.12 -2.91 1.52; C17 0.99 -1.56 4.58; H18 0.29 -0.93 5.14; H19 1.97 -1.07 4.55; H20 1.11 -2.53 5.12; C21 3.38 1.29 3.24; H22 2.88 0.60 3.94; H23 3.78 2.14 3.81; H24 4.22 0.75 2.79; C25 2.43 1.78 2.17; H26 3.21 3.06 1.71; O27 1.81 0.57 1.53; C28 1.25 2.66 2.57; H29 0.85 3.11 1.64; H30 1.60 3.49 3.21; N31 0.13 1.93 3.21; C32 0.33 1.81 4.66; H33 -0.52 1.26 5.10; H34 0.36 2.82 5.13; H35 1.26 1.29 4.90; C36 -1.14 2.64 2.98; H37 -1.14 3.63 3.46; H38 -1.32 2.77 1.90; H39 -1.97 2.03 3.38; Si(s) -0.13 -0.87 -0.41; Ni(l) -0.65 1.30 -0.01; Ni(l) -2.24 -0.72 0.55; Ni(l) 3.67 2.37 0.48; Si(s) 2.19 0.75 -0.16"}}, "notes": ["Ni(dmap)2* is bound differently on the clean face (Ni to 2 Ni and 3 Si; O to 1 Si (×2)), so the two faces' values are of unlike states.", "The two faces' tops are bound in unlike ways, so their difference includes a change of path."], "notes_on_the_results": {"doubts": ["In rev-vdW-DF2 1 of 6 starts of Ni(dmap)2* on the clean face didn't stay as they were. The lowest of those became Ni(dmap)* + dmap*, 0.53 eV above the given state, which may be short-lived."]}, "run_times": ["a search for a fragment's layers with the learned potential PET-MAD (157 atoms): 8,563 s on 16 vCPUs (AMD EPYC).", "anneals by molecular dynamics, and relaxations with a learned potential, and not DFT (132 atoms): 110 s on one shared H100.", "relaxations with a learned potential, and not DFT (132 atoms): 2 s on one shared H100.", "rev-vdW-DF2 relaxation of a slab in our DFT code, 4 runs (132 atoms): 207 to 671 s each on 16 vCPUs (AMD EPYC, Intel Xeon).", "rev-vdW-DF2 single point on a slab in our DFT code, with a search for lower electronic states, 3 runs (132 atoms): 91 to 1,531 s each on 16 vCPUs (Intel Xeon).", "a search for a fragment's poses with the learned potential PET-MAD (171 atoms): 2,714 s on 16 vCPUs (Intel Xeon).", "a search for a step's saddles with the learned potential PET-MAD (171 atoms): 1,619 s on 16 vCPUs (Intel Xeon).", "rev-vdW-DF2 search for a saddle and its ends in our DFT code, with the learned potential PET-MAD choosing the steps (171 atoms): 2,458 s on 16 vCPUs (Intel Xeon).", "r²SCAN+rVV10 single point on a slab in our DFT code, with a search for lower electronic states, 2 runs (132 to 171 atoms): 255 to 438 s each on 16 vCPUs (AMD EPYC).", "optB88-vdW single point on a slab in our DFT code, with a search for lower electronic states, 2 runs (132 to 171 atoms): 203 to 261 s each on 16 vCPUs (Intel Xeon).", "RPBE single point on a slab in our DFT code, with a search for lower electronic states, 2 runs (132 to 171 atoms): 84 to 204 s each on 16 vCPUs (AMD EPYC, Intel Xeon).", "r²SCAN+rVV10 single point on a slab in our DFT code, with a search for lower electronic states, 2 runs (132 to 171 atoms): 396 to 749 s each on 32 vCPUs (AMD EPYC).", "a run of our DFT code that needed more memory (171 atoms): 2,396 s on 16 vCPUs (Intel Xeon).", "rev-vdW-DF2 single point on a slab in our DFT code, with a search for lower electronic states (171 atoms): 362 s on 32 vCPUs (AMD EPYC).", "rev-vdW-DF2 force constants of an adsorbate by finite differences in our DFT code, 7 runs (171 atoms): 1,064 to 2,016 s each on 16 vCPUs (AMD EPYC, Intel Xeon)."]}